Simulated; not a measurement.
{"formula": "Co3TeO8", "space_group": "C2/c", "property": "a calculation that gave no result", "of": {"calculation": "magnetocrystalline anisotropy", "settings": {"functional": "r2SCAN", "self-consistent": false}}, "method": {"name": "magnetocrystalline anisotropy, for the crystal as relaxed in r²SCAN+U+rVV10 (U = 2.3 eV on Co)", "program": "dft"}, "notes": ["The remaining notes are on the crystal's structure and ground state.", "In our tests on oxides, the gap in r²SCAN with a U missed measured ones by 0.5 eV on average, and was about as often too wide as too narrow.", "r²SCAN+U+rVV10 can choose the wrong magnetic order, or give one to a crystal that really has none."], "caution": "The crystal's structure or ground state is in some doubt; see the notes after the results.", "structure": {"cell": {"a": 9.468, "b": 5.74, "c": 9.989, "beta": 111.01}, "sites": [["Co", "4a", 0, 0, 0], ["Co", "4b", 0, 0.5, 0], ["Co", "4e", 0, 0.2466, 0.25], ["Te", "4e", 0, 0.7452, 0.25], ["O", "8f", 0.0996, 0.2436, 0.1152], ["O", "8f", 0.1102, 0.0007, 0.8727], ["O", "8f", 0.1109, 0.2487, 0.6188], ["O", "8f", 0.1109, 0.4945, 0.3713]], "relaxed_in": "r²SCAN+U+rVV10 (U = 2.3 eV on Co)", "starting_structure": "a calculated one from the Alexandria database"}, "ground_state": {"method": "r²SCAN+U+rVV10", "program": "dft", "energy_above_hull_meV_per_atom": 141, "magnetic_order": "ferromagnetic", "kind_of_order_is_decided_in_this_method": false}, "notes_on_the_results": {"notes": ["The anisotropy is not settled, since second variation couldn't be solved, and self-consistent runs alone aren't made for an order of so low a symmetry. The finest k-mesh has 192 points, with a smearing of 0.1 eV.", "The remaining notes are on the crystal's structure and ground state.", "The crystal's relaxation began in space group P-1 with 24 atoms in the primitive cell, and ended within 0.03 Å of the higher symmetry of space group C2/c.", "Another structure of this formula, one from the Materials Project in space group P6_3mc, lies 45 meV per atom below the crystal.", "The magnetic order is undecided, since the lowest states are too close to rank with confidence."]}, "run_times": {"this_calculation": ["r²SCAN single point with force-theorem magnetic anisotropy, stopped by an error (24 atoms, 32 k-points, spin-polarised): 36 s on 16 vCPUs (Intel Xeon).", "r²SCAN single point, 2 runs (24 atoms, 32 k-points, spin-polarised): 38 to 42 s each on 4 vCPUs (AMD EPYC).", "r²SCAN single point, 2 runs (24 atoms, 192 k-points, spin-polarised): 84 to 91 s each on 16 vCPUs (Intel Xeon).", "pymatgen, Ewald sums of magnetic dipoles: 1 s on 4 vCPUs (AMD EPYC).", "Together these used 62 vCPU-minutes."]}}